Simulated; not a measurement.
{"formula": "HfTiRh2", "space_group": "P4/mmm", "property": "Bader charges", "method": {"name": "r²SCAN, with Bader's analysis of the density", "program": "our DFT code", "known_error": "In our tests on over 100 crystals, our DFT code's and VASP's mean charges of an element differed by 0.01 e in the median, and by about 0.3 e at most, in perchlorates, where our DFT code's match a calculation with all the electrons."}, "notes": ["A Bader charge is not an oxidation state: in a salt it's usually smaller, and in an alloy it also counts how the atoms share the space.", "Our own script averages the atoms' charges, and gives any maximum of the density on a bond between two like atoms of a non-metal or metalloid to those atoms.", "Electrons between the atoms, as in an electride, count as an atom's unless the density has a maximum there.", "The values leave out spin–orbit coupling."], "caution": "The crystal's structure or ground state is in some doubt; see the notes after the results.", "values": {"mean_charges_e": {"Hf": 1.6, "Ti": 1.42, "Rh": -1.51}, "mean_basin_volumes_Å3": {"Hf": 12.8, "Ti": 10.1, "Rh": 20.5}}, "structure": {"cell": {"a": 4.307, "c": 3.447}, "sites": [["Hf", "1a", 0, 0, 0], ["Ti", "1c", 0.5, 0.5, 0], ["Rh", "2e", 0, 0.5, 0.5]], "relaxed_in": "r²SCAN", "starting_structure": "a calculated one from the Alexandria database"}, "ground_state": {"method": "r²SCAN", "program": "our DFT code", "energy_above_hull_meV_per_atom": 82, "magnetic_order": "ferromagnetic", "kind_of_order_is_decided_in_this_method": false}, "notes_on_the_results": {"notes": ["The remaining notes are on the crystal's structure and ground state.", "The magnetic order is undecided, since the lowest states are too close to rank with confidence. DFT often gives a metal weak moments that the real one lacks, so this one's may not be real."]}, "run_times": {"this_property": ["Our DFT code, r²SCAN single point with Bader charges (4 atoms, 3,380 k-points, spin-polarised): 1.8 min on 4 vCPUs (Intel Xeon)."]}}